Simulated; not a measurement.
{"formula": "SrY3Ru", "space_group": "Pmma", "property": "Mössbauer parameters", "of": {"nucleus": "99Ru"}, "method": {"name": "r²SCAN", "program": "dft", "known_error": "In our tests its isomer shifts missed 11 measured ones by 0.06 mm/s on average, of a range of 1.9."}, "notes": ["The parameters are for atoms at rest. Velocities are for the γ ray of 89.4 keV. The coupling is eQVzz, for the excited level's tabulated quadrupole moment Q of +231 mb (Stone, IAEA, INDC(NDS)-0833, 2021).", "The hyperfine field rests on the calculated magnetic order, leaves out its orbital and dipolar parts, which can be as large, and isn't given as a value. In our tests on two oxides, with parallel spins, it was 0.9 and 2.9 times the measured one.", "The isomer shift is against Ru metal, from the density at the nucleus by a straight line that is fitted to the measured shifts of 11 sites. Four of those are complex ions, which we calculated in salts of our own choice. We haven't compared this nucleus's calculated couplings with measured ones.", "The gradients are those of the magnetic state, whose order, uneven filling of the orbitals or slight distortion can give a site a gradient or an asymmetry that the structure's symmetry forbids.", "The remaining notes are on the crystal's structure and ground state.", "r²SCAN can give a metal moments that are too large, or that the real one lacks, and can choose the wrong order."], "caution": "The crystal's structure or ground state is in some doubt; see the notes after the results.", "values": {"sites": {"Ru": {"isomer_shift_mm_per_s": 0.17, "quadrupole_coupling_mm_per_s": -0.79, "Vzz_1e21_V_per_m2": -10.2, "asymmetry": 0.21, "Vzz_axis": "at 58° to its shortest bond (to Y)", "contact_hyperfine_field_T": null}}}, "structure": {"cell": {"a": 6.254, "b": 7.864, "c": 6.656}, "sites": [["Sr", "2e", 0.25, 0, 0.3151], ["Y", "2f", 0.25, 0.5, 0.3404], ["Y", "4k", 0.25, 0.2577, 0.8276], ["Ru", "2b", 0, 0.5, 0]], "relaxed_in": "r²SCAN", "starting_structure": "a calculated one from the Alexandria database"}, "ground_state": {"method": "r²SCAN", "program": "dft", "energy_above_hull_meV_per_atom": 47, "magnetic_order": "ferromagnetic", "kind_of_order_is_decided_in_this_method": false}, "notes_on_the_results": {"notes": ["At Ru the calculation gives a contact hyperfine field of −4.0 T, counted as positive along the crystal's net spin moment.", "By Löwdin's projections, Ru's d orbitals hold 7.59 electrons, and dxy + dx²−y² − (dxz + dyz)/2 − dz² is +0.08, with z along the axis of Vzz. These counts move charge from anions to cations, so they compare only between sites with like neighbours, and to about 0.03 electron. A positive imbalance makes Vzz more positive, but uneven p orbitals, which aren't counted, often outweigh it.", "The remaining notes are on the crystal's structure and ground state.", "The magnetic order is undecided, since a rougher run with opposed spins, which are slight within the atomic spheres, ended near or below parallel spins and wasn't followed up."]}, "run_times": {"this_property": ["r²SCAN single point with electric field gradients, 2 runs (10 atoms, spin-polarised): 91 s (588 k-points) and 3.5 min (1,260 k-points) on 16 vCPUs (Intel Xeon).", "r²SCAN single point (10 atoms, 256 k-points, spin-polarised): 60 s on 16 vCPUs (Intel Xeon).", "Together these used 96 vCPU-minutes."]}}